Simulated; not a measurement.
{"formula": "CaRhSn", "space_group": "P-62m", "property": "orbital make-up of the electronic states", "method": {"name": "r²SCAN, with Löwdin's projections of the states", "program": "our DFT code", "known_error": "In our tests on 61 crystals, our DFT code and VASP agreed within 0.05 eV on a centre and 1 point on a share nine times in ten, but another choice of orbitals often changes a share by 10 to 60% of itself, and typically moves a centre by 0.1 eV, or by 0.3 for an early metal's d and 0.7 for a metal's p."}, "notes": ["Our DFT code projects the states on free atoms' orbitals, made orthogonal by Löwdin's method, and our own script averages over energy, so counts and shares are approximate.", "A shell's centre is the mean energy of the middle 80% of its filled states, over all its element's atoms, and its marks are the means around their 10% and 90% points. Its count includes its share of the bonds, so a formally empty shell has one too.", "Energies are from the Fermi level, and states are counted down to −12 eV, or −17 for Sn 5s and Sn 5p. A shell may have gaps between its marks, so its centre is a mean and needn't be a level. Weight in a distant band can pull a mark far out, and the centre too.", "Densities of states are of both spins, and are converged to about 5%, except beside narrow peaks and in dips. Those at the Fermi level are averaged over about 0.1 eV, so beside a steep edge they take in its tail.", "The rest of the states lies in shells that aren't named, such as most elements' outer s, or in no orbital, as between the atoms. Most metals' empty p shells aren't projected on, so their neighbours' counts and shares take in part of that weight.", "The empty d shell of Ca is projected on for the shares, and not for the counts.", "The d shell of Ca is wide enough to take in part of the neighbours' states, so its weight at the Fermi level can be too high.", "These states are calculated without spin–orbit coupling, which would split Sn 5p."], "caution": "The crystal's structure or ground state is in some doubt; see the notes after the results.", "values": {"filled_shells": {"Rh 4d": {"electrons_per_atom": 8.7, "centre_eV": -2.0, "lower_mark_eV": -3.4, "upper_mark_eV": -1.0}, "Sn 5s": {"electrons_per_atom": 1.5, "centre_eV": -7.55, "lower_mark_eV": -9.4, "upper_mark_eV": -3.2}, "Sn 5p": {"electrons_per_atom": 3.0, "centre_eV": -2.8, "lower_mark_eV": -5.2, "upper_mark_eV": -0.4}}, "states_at_the_fermi_level_per_eV_per_atom": 0.47, "mean_states_per_eV_per_atom_in_ranges_from_the_fermi_level": {"−1.5 to 0 eV": 0.63, "−0.3 to 0 eV": 0.54, "0 to 0.3 eV": 0.49, "0 to 1.5 eV": 0.49}, "shares_at_the_fermi_level_percent": {"Sn 5p": 39, "Rh 4d": 32, "Ca 3d": 17, "Sn 5s": 4, "the rest": 8}, "states_at_the_fermi_level_per_eV_per_atom_of_its_element": {"Ca 3d": 0.24, "Rh 4d": 0.45, "Sn 5s": 0.055, "Sn 5p": 0.54}}, "structure": {"cell": {"a": 7.187, "c": 4.309}, "sites": [["Ca", "3f", 0.411, 0, 0], ["Rh", "1a", 0, 0, 0], ["Rh", "2d", "1/3", "2/3", 0.5], ["Sn", "3g", 0.7484, 0, 0.5]], "relaxed_in": "r²SCAN", "starting_structure": "a calculated one from the Alexandria database"}, "ground_state": {"method": "r²SCAN", "program": "our DFT code", "energy_above_hull_meV_per_atom": 72, "magnetic_order": "none"}, "notes_on_the_results": {"notes": ["Within 1.5 eV of the Fermi level the density of states, per eV and atom and averaged over about 0.1 eV, is highest (1.13) at the lower end of that range. Within 1.5 eV of the Fermi level it is lowest (0.30) at +0.55 eV.", "The remaining notes are on the crystal's structure and ground state.", "The crystal lies 72 meV per atom above another structure of this formula, one from OQMD in space group Pnma."]}, "run_times": {"this_property": ["Our DFT code, r²SCAN single point with density of states, 2 runs (9 atoms, 288 k-points, 1,815-point k-mesh for the density of states): 24 to 45 s each on 16 vCPUs (Intel Xeon).", "Of these, the runs added for the analysis of the shells (methods run: r²SCAN) used 6.4 vCPU-minutes.", "Of these, the runs added for the analysis of the Fermi level (methods run: r²SCAN) used 12 vCPU-minutes.", "A calculation may also rest on runs that weren't added for it."]}}